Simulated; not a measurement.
{"formula": "MnHCl3", "space_group": "P-1", "property": "magnetic ground state among collinear orders", "method": {"name": "r²SCAN+U+rVV10 (U = 1.7 eV on Mn)", "program": "dft", "known_error": "On oxides and halides with a U in our tests, it told rightly whether a magnet has a net moment or is an antiferromagnet in 158 of 184, missed measured ordered moments by 0.3 μB on average, and gave an order to 10 of 11 that really have none. Its competing phases and elements may have used any of our builds. Put on one zero, their energies agreed within 0.13 meV per atom in nine of ten, but about one magnetic run in fifty ended in another state."}, "notes": ["The moments are spins alone, and a site's is that within a sphere whose radius is about 0.4 of its atom's shortest bond.", "A label such as Cl2 counts that element's sites, in the structure's order.", "In our tests on five chlorides and bromides, the gap in r²SCAN with a U was up to 1.5 eV too narrow."], "caution": "Some of these results are doubtful; see the notes after them.", "structure": {"cell": {"a": 3.663, "b": 7.065, "c": 8.661, "alpha": 71.65, "beta": 87.46, "gamma": 76.67}, "sites": [["Mn", "2i", 0.182, 0.1903, 0.3327], ["H", "2i", 0.2963, 0.3532, 0.9183], ["Cl", "2i", 0.1368, 0.2139, 1.0197], ["Cl", "2i", 0.1996, 0.0809, 0.6412], ["Cl", "2i", 0.4309, 0.5562, 0.7053]], "relaxed_in": "r²SCAN+U+rVV10 (U = 1.7 eV on Mn)", "starting_structure": "a calculated one from the Alexandria database"}, "values": {"magnetic_order": "antiferromagnetic", "kind_of_order_is_decided_in_this_method": true, "net_moment_μB_per_formula_unit": 0.0, "site_moments_μB": {"Mn": [4.46, -4.46], "Cl2": [0.08, -0.08], "Cl3": [0.04, -0.04]}, "list_of_orders": [{"order": "the ground state's order (spins opposed in none of the Mn–Mn pairs at 3.66 Å, none at 3.72 Å, all at 5.86 Å and all at 6.02 Å)", "energy_meV_per_magnetic_atom": -0.7}, {"order": "spins opposed in none of the Mn–Mn pairs at 3.66 Å, none at 3.72 Å, none at 5.86 Å and all at 6.02 Å", "energy_meV_per_magnetic_atom": -0.6}, {"order": "spins opposed in none of the Mn–Mn pairs at 3.66 Å, none at 3.72 Å, all at 5.86 Å and none at 6.02 Å", "energy_meV_per_magnetic_atom": -0.3}, {"order": "parallel spins", "energy_meV_per_magnetic_atom": 0}, {"order": "spins opposed in all of the Mn–Mn pairs at 3.66 Å, half at 3.72 Å, all at 5.86 Å and none at 6.02 Å", "energy_meV_per_magnetic_atom": 1.8}]}, "ground_state": {"method": "r²SCAN+U+rVV10", "program": "dft", "energy_above_hull_meV_per_atom": 26}, "notes_on_the_results": {"notes": ["By their coarse meshes of k-points, the list's energies can be several meV off.", "The crystal's relaxation moved far from the starting structure.", "Spins are parallel out to 3.72 Å, and opposed in all of the Mn–Mn pairs at 5.86 Å and in all at 6.02 Å. The spins form (010) layers 2.5 to 4.0 Å apart, two up and two down.", "This is the lowest state found from 22 collinear starts. The list's distances and energies, per Mn, are from rougher runs with fewer k-points, on the structure relaxed from parallel spins. With the full k-points, and relaxed only where that promised a gain, this state lies 0.7 meV per Mn below parallel spins. Relaxing this order promised next to no gain, so its structure is the one to which the parallel start relaxed. The list leaves out further states, from +0.3 up."]}}